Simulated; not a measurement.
{"formula": "Hg3Ta2(SO4)F10", "space_group": "Fdd2", "property": "band gap", "method": {"name": "HSE06, without phonons or spin–orbit coupling, but for the values that name the coupling", "program": "dft", "known_error": "In our tests on 25 oxides of early transition metals to which it gave 2 to 4 eV, HSE06 missed the measured gap, mostly an edge of absorption, by 0.4 eV on average, and was usually too wide."}, "notes": ["HSE06's band edges were sought on its k-mesh, at points where the ground state's bands lie at or near their edges, and where its own levels pointed to a narrower gap. So a place that symmetry doesn't fix is usually taken from those bands, and is only rough.", "The change that spin–orbit coupling makes to the gap is from HSE06 made self-consistent with it.", "Coordinates of k are in the reciprocal axes of the conventional cell."], "values": {"band_gap_eV": 3.65, "gap_type": "indirect, but nearly direct", "valence_top_at": "near k = (0, 0, 0.36)", "conduction_bottom_at": "Γ", "least_direct_gap_eV": 3.66, "least_direct_gap_at": "near k = (0, 0, 0.22)", "band_gap_with_spin_orbit_eV": 3.67, "least_direct_gap_with_spin_orbit_eV": 3.68}, "structure": {"cell": {"a": 15.735, "b": 18.003, "c": 8.791}, "sites": [["Hg", "8a", 0, 0, 0], ["Hg", "16b", 0.1142, 0.1003, 0.9604], ["Ta", "16b", 0.0579, 0.3047, 0.7286], ["S", "8a", 0, 0, 0.5848], ["O", "16b", 0.041, 0.4444, 0.1801], ["O", "16b", 0.0628, 0.0365, 0.4807], ["F", "16b", 0.0446, 0.1995, 0.7323], ["F", "16b", 0.0607, 0.1848, 0.2272], ["F", "16b", 0.064, 0.3045, 0.9449], ["F", "16b", 0.0666, 0.3072, 0.5145], ["F", "16b", 0.0748, 0.4088, 0.7337]], "relaxed_in": "r²SCAN+rVV10", "starting_structure": "a calculated one from the Materials Project"}, "ground_state": {"method": "r²SCAN+rVV10", "program": "dft", "energy_above_hull_meV_per_atom": 0, "band_gap_eV": 3.03, "band_gap_with_spin_orbit_eV": 3.05, "magnetic_order": "none"}, "notes_on_the_results": {"notes": ["At their nearest, the two edges' k-points lie 0.26 Å⁻¹ apart."]}, "run_times": {"this_property": ["HSE06 single point with band energies, 2 runs (40 atoms): 45 s (2×2×2 k-mesh, bands at 2 k-points) and 70 s (12 k-points, bands at 5 k-points) on 16 vCPUs (AMD EPYC).", "HSE06+SOC single point with band energies (40 atoms, 2×2×2 k-mesh, bands at 2 k-points): 4.1 min on 32 vCPUs (AMD EPYC).", "Together these used 2.7 vCPU-hours."]}}